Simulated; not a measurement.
{"formula": "Y2PdTe", "space_group": "R3m", "property": "plasma frequency and Fermi velocity", "method": {"name": "r²SCAN+rVV10", "program": "The DFT code and BoltzTraP2 26.3.1", "known_error": "In our tests on 28 metals, its plasma frequencies missed the measured ones by 13% in the median and were mostly too high, most of all in the magnets Fe and FeSn, at 1.7 and 2.6 times the measured."}, "notes": ["BoltzTraP2 interpolated the bands from 1513 irreducible k-points. The sums over the Fermi surface are at 300 K, without spin–orbit coupling. The plasma frequency is Drude's, unscreened. All electrons are taken to have one mean free path λ, which isn't calculated. Correlations that make electrons heavier are left out."], "values": {"plasma_frequency_eV": 2.32, "rms_fermi_velocity_1e5_m_per_s": 4.28, "resistivity_times_mean_free_path_1e-16_ohm_m2": 41.2, "lowest_plasma_frequency_eV": 2.18, "highest_plasma_frequency_eV": 2.39, "resistivity_times_mean_free_path_along_best_axis_1e-16_ohm_m2": 37.9, "resistivity_times_mean_free_path_along_worst_axis_1e-16_ohm_m2": 50.0}, "structure": {"cell": {"a": 4.166, "c": 21.565}, "sites": [["Y", "3a", 0, 0, 0], ["Y", "3a", 0, 0, 0.1933], ["Pd", "3a", 0, 0, 0.5955], ["Te", "3a", 0, 0, 0.4298]], "relaxed_in": "r²SCAN+rVV10", "starting_structure": "a calculated one from the Alexandria database"}, "ground_state": {"method": "r²SCAN+rVV10", "program": "dft", "energy_above_hull_meV_per_atom": 73, "magnetic_order": "none"}, "notes_on_the_results": {"notes": ["The plasma frequency is 2.39 eV in the ab plane and 2.18 along c, with a root mean square of 2.32. On their own k-mesh, these sums have 0.30 states per eV and atom at the Fermi level.", "The resistivity times λ is 37.9 × 10⁻¹⁶ Ω m² in the ab plane and 50.0 along c, with a harmonic mean of 41.2."]}, "run_times": {"this_property": ["r²SCAN+rVV10 single point with band energies, 2 runs (4 atoms, 500 k-points): 19 s (bands at 98 k-points) and 22 s (bands at 213 k-points) on 4 vCPUs (Intel Xeon).", "r²SCAN+rVV10 single point with band energies, 5 runs (4 atoms, 500 k-points): from 5 s (bands at 320 k-points) to 16 s (bands at 512 k-points) on 16 vCPUs, summing to 48 s.", "BoltzTraP2, band interpolation and Boltzmann transport, 4 runs (4 atoms, 2 bands): from 4 s (98 irreducible k-points) to 15 s (1,513 irreducible k-points) on 4 vCPUs, summing to 28 s.", "Together these used 17 vCPU-minutes."]}}